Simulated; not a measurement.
{"formula": "RnF4", "space_group": "P2_1/c", "property": "refractive index and optical absorption", "method": {"name": "r²SCAN+rVV10 by independent particles, moved to HSE06's gap, without excitons, local fields, phonons or spin–orbit coupling", "program": "dft", "known_error": "In our tests on three crystals of molecules or rare-gas atoms the refractive index was 6 to 9% too high, partly because their relaxed cells are denser than the measured ones."}, "notes": ["If p, d or f levels of Rn form a band edge, spin–orbit coupling mixes them, which can brighten a weak or forbidden transition, though not one that parity forbids, and can shrink the spread between polarisations.", "The onsets rest on HSE06's gap, which is too narrow in such crystals, and leave out excitons, which lower a real edge and so take back much of that error, or reverse it. In our two tests, that gap lay 0.3 and 0.4 eV above the measured edge of absorption.", "The remaining notes are on the crystal's structure and ground state.", "Nearly all the compounds of Rn from which the hull is built are copies of like elements' compounds, so a missing competing phase is likelier than usual.", "In a crystal of molecules, the gap in r²SCAN+rVV10 was typically 35 to 45% narrower than by G₀W₀ in our tests."], "caution": "Some of these results are doubtful; see the notes after them.", "structure": {"cell": {"a": 4.699, "b": 5.547, "c": 6.981, "beta": 118.1}, "sites": [["Rn", "2a", 0, 0, 0], ["F", "4e", 0.0404, 0.0148, 0.3039], ["F", "4e", 0.4279, 0.6803, 0.6245]], "relaxed_in": "r²SCAN+rVV10", "starting_structure": "a guess, made by putting other elements into another crystal's structure, with its cell estimated from like compounds, by learned potentials and a fit to DFT's volumes"}, "values": {"refractive_index_at_long_wavelengths": 1.78, "electronic_permittivity": 3.16, "refractive_index_at_589_nm": 1.81, "refractive_index_at_589_nm_by_polarisation": {"along b": 1.62, "at 17° from a": 1.86, "at 11° from c": 1.95}, "birefringence_at_long_wavelengths": 0.313, "birefringence_at_589_nm": 0.337, "abbe_number": 30, "onset_of_direct_absorption_at_1_per_μm_eV": 4.64, "onset_above_band_gap_eV": 0.24, "onset_of_direct_absorption_at_10_per_μm_eV": 6.34, "direct_absorption_at_589_nm_per_μm": 0, "efficiency_of_an_ideal_solar_cell_0.5_μm_thick_by_direct_absorption_percent": 0.0}, "ground_state": {"method": "r²SCAN+rVV10", "program": "dft", "energy_above_hull_meV_per_atom": 0, "magnetic_order": "none"}, "notes_on_the_results": {"notes": ["Every transition is moved up by 1.14 eV, which makes the least direct gap 4.51 eV, as in HSE06. The band gap in HSE06 is 4.40 eV, and without phonons nothing is absorbed between the two.", "The transition across r²SCAN+rVV10's least direct gap, at Γ, is forbidden or nearly so: its Kane energy 2|p|²/m is under 0.01 eV. The first transition at that point whose mean Kane energy is 1 eV or more lies 1.86 eV higher.", "Some polarisation reaches 1 per μm at 4.56 eV, and at 4.83 eV all of them do, a spread of 0.28 eV. The first polarisation lies along b and the last at 18° from a, 90° apart.", "Up to 12 eV, the mean ε₂, smoothed by 0.1 eV, has peaks of 0.59 at 5.4 eV, 9.1 at 6.8 eV and 5.7 at 8.5 eV.", "Spin–orbit coupling, which is left out, widens the least direct gap by 0.14 eV, and may move the onsets by as much.", "The remaining notes are on the crystal's structure and ground state.", "Spin–orbit coupling, left out unless a result names it, is strong in Rn. In our tests it narrowed the gap of well-separated Rn atoms by 1.0 eV and RnF₂'s by 0.6, and lowered RnF₂'s formation energy by 0.4 eV per Rn atom."]}, "run_times": {"this_property": ["HSE06 single point with band energies (10 atoms, 36 k-points, bands at 10 k-points): 24 s on 16 vCPUs (Intel Xeon).", "r²SCAN+rVV10 single point with independent-particle optics, 2 runs (10 atoms, 120 k-points): 27 s (1 k-point for the optics, 18 empty bands) and 11 min (34 empty bands, k·p interpolation between the k-points) on 4 vCPUs (Intel Xeon).", "Together these used 54 vCPU-minutes."]}}